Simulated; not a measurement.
{"material": "amorphous SiO₂/largely crystalline HfO₂ with an oxide layer of 75% Li and 25% V", "family": "dipole layers between amorphous silica and largely crystalline hafnia", "design": {"dopant": "V", "codopant": "Li", "share": 75}, "added_cations_1e14_per_cm2": {"Li": 5.44, "V": 1.81}, "method": "Learned potentials made this structure. NEP89 quenched the two films, and PET-MAD relaxed them, and then, with every mass set to 25 u, melted the middle of the stack at 5000 K, held it at 3200 K for 4.5 ps, cooled it to 1400 K in 9 ps and then to 100 K, and relaxed it. r²SCAN at 500 eV (PAW, Γ point, dipole correction) then relaxed it for up to 12 steps, towards 0.12 eV/Å. Atoms tagged 0 stayed where the potentials put them, and those tagged 2 moved as one body. The undoped stacks' and crystalline oxides' values were calculated beforehand in the DFT code, with the same PAW files. A threshold shift is the vacuum step of a blank, which is the same stack with a layer of HfO₂, less this stack's.", "check_against_measurements": "This method missed its check: for six elements, differences between mean shifts were 0.32 V off, where 0.25 was allowed and predicting no change gives 0.44. That supports a large change's direction, and not its size. The other quantities are unchecked. No measured shift was compared for Li. No measured shift was compared for V.", "limits": "There is no silicon channel, gate metal or fixed charge, and the layer was put at the interface by hand. The potentials have no explicit long-range electrostatics. PET-MAD's energies favour large dipoles more than r²SCAN's do, so it probably exaggerates differences between layers. The slab's free faces can set its gap. The melt's height is fixed by an assumed volume for each oxide, which the added thickness mostly repeats.", "note": "This is one small glass. Its step scatters from glass to glass by 0.6 to 1.2 V, depending on the layer, so only the mean of many is a prediction. A state's shares are as the DFT code divides it among the atoms, and another division would give other shares.", "zero_of_the_shifts": "The blank only adds HfO₂ to HfO₂, which should shift nothing, yet its vacuum step lies 0.26 ± 0.05 V from that of the stack with no layer, for an unknown cause. So the zero of these shifts is unsure by about that much, and those from the blank were mostly more negative than the measured ones.", "threshold_shift_of_all_cells_V": {"mean": -0.813, "standard_error": 0.087, "cells": 126, "mean_from_the_stack_with_no_layer": -0.547}, "r2SCAN": {"vacuum_step_hafnia_less_silica_eV": 0.19, "slab_gap_eV": 2.576, "highest_filled_state_shares": {"O": 0.95, "Si": 0.0, "Hf": 0.04, "Li": 0.0, "V": 0.0}, "lowest_empty_state_shares": {"O": 0.29, "Si": 0.01, "Hf": 0.02, "Li": 0.01, "V": 0.67}, "threshold_shift_V": -1.798, "largest_force_left_eV_per_angstrom": 0.075, "dopants": {"Li": {"effective_coordination_number": 3.44, "oxygen_bond_angstrom": 1.991, "share_of_its_oxygens_on_Si": 0.25, "share_of_its_oxygens_on_Hf": 0.8}, "V": {"effective_coordination_number": 3.86, "oxygen_bond_angstrom": 1.706, "share_of_its_oxygens_on_Si": 0.12, "share_of_its_oxygens_on_Hf": 0.62}}, "Si_O_Si_bridges": 45, "oxygens_on_one_Si": 6, "O_O_bonds": 0}, "structure_from_the_learned_potentials": {"cell_angstrom": [10.5, 10.5, 28.0], "elements": "O O O Si O Si O Si O O O Si Si O Si O Si O O Si O O O Si Si O O O Si Si O Si O Si O Si O Si O Si O O Si O Si O O O O Si O O O O O O O O O O Si O Si O Si O O O O O Si O Hf Hf O Hf O O O O O O Hf O Hf Hf O Hf O Hf O O O O O Hf Hf Hf O O Hf O Hf O O O O Hf Hf O O O Hf O O O Hf O O Hf O O O Hf O O O O O O Hf O Hf O O O Hf O O Hf O O Hf O Li V Li Li O O O Li O O Li O O Li O V", "tags": "1110100110100011111010010000001110010101011001001011010100111100100011102221121221221211112211121112121211212121221211222122212121112122121212211111111111111111", "positions_angstrom": [[2.584, 5.737, 9.99], [4.309, 1.674, 12.334], [4.435, 0.755, 9.92], [3.048, 6.274, 8.548], [5.706, 5.726, 9.777], [3.704, 4.766, 6.082], [3.866, 1.414, 7.593], [5.21, 0.674, 13.322], [0.11, 8.547, 11.959], [5.513, 8.206, 5.468], [6.6, 4.953, 12.077], [8.765, 9.824, 6.4], [5.03, 0.634, 8.41], [2.208, 0.648, 5.644], [1.694, 9.065, 11.844], [6.325, 1.278, 14.299], [5.623, 7.18, 9.098], [8.073, 8.727, 11.64], [8.531, 1.622, 9.936], [8.962, 6.721, 6.592], [4.113, 5.7, 12.139], [8.94, 5.704, 7.871], [10.147, 10.12, 5.556], [2.696, 6.206, 11.545], [7.987, 1.631, 8.387], [7.657, 6.452, 5.621], [0.04, 3.918, 9.028], [5.44, 9.821, 7.518], [5.764, 9.775, 5.911], [8.961, 4.293, 8.668], [5.79, 9.979, 12.325], [6.441, 8.629, 11.725], [0.814, 1.426, 9.009], [3.611, 1.467, 5.992], [2.461, 5.691, 5.479], [5.521, 5.863, 12.903], [8.666, 0.412, 7.59], [9.196, 1.909, 11.373], [1.766, 6.825, 7.726], [0.79, 10.306, 9.178], [6.324, 6.992, 7.665], [7.897, 4.335, 9.907], [4.145, 2.14, 10.767], [6.371, 1.542, 8.46], [6.106, 6.777, 6.06], [9.477, 0.436, 12.059], [8.414, 3.063, 7.738], [5.112, 5.533, 5.656], [1.766, 9.958, 10.45], [1.471, 6.856, 6.117], [6.076, 8.314, 10.167], [9.853, 9.7, 9.731], [4.819, 0.511, 5.316], [1.497, 5.514, 12.343], [8.879, 8.308, 6.996], [5.324, 3.242, 10.458], [3.632, 4.993, 7.703], [3.628, 3.132, 5.67], [2.679, 7.829, 11.562], [0.195, 2.615, 11.288], [9.454, 9.469, 11.291], [6.046, 7.424, 12.748], [1.202, 9.896, 6.062], [1.726, 8.403, 5.583], [6.392, 4.485, 10.54], [1.096, 9.805, 7.667], [4.09, 7.516, 8.746], [7.354, 10.024, 5.584], [8.297, 2.879, 12.269], [2.603, 2.796, 10.422], [0.995, 2.785, 9.858], [10.402, 6.494, 5.85], [4.018, 9.368, 22.25], [9.275, 9.363, 22.262], [5.165, 0.615, 22.684], [2.764, 9.393, 18.488], [1.617, 4.12, 18.993], [0.239, 2.363, 20.866], [4.419, 2.753, 15.828], [5.491, 5.867, 20.865], [5.161, 4.118, 22.679], [2.569, 7.197, 14.255], [4.014, 5.864, 22.25], [8.021, 2.363, 20.679], [5.351, 0.861, 16.326], [1.356, 0.615, 21.148], [6.704, 2.346, 16.921], [2.933, 8.969, 14.974], [9.714, 5.634, 18.065], [7.905, 5.849, 18.556], [0.242, 9.365, 20.867], [8.016, 5.867, 20.679], [1.754, 2.187, 16.879], [7.162, 4.06, 19.007], [9.713, 5.224, 13.693], [1.351, 7.614, 21.144], [2.699, 3.756, 16.249], [7.98, 2.179, 18.542], [6.798, 7.586, 18.891], [2.725, 0.62, 22.623], [0.276, 0.889, 17.288], [10.418, 7.609, 22.677], [1.102, 5.878, 18.358], [5.161, 7.615, 22.681], [4.287, 5.087, 16.949], [6.696, 0.663, 19.07], [7.979, 0.615, 22.641], [5.05, 6.936, 17.257], [4.016, 2.364, 22.252], [4.007, 7.83, 18.558], [2.764, 5.862, 20.661], [6.795, 5.794, 16.873], [1.352, 4.113, 21.145], [2.77, 9.376, 20.662], [4.074, 0.217, 17.661], [5.496, 9.368, 20.871], [5.935, 4.134, 15.942], [7.729, 3.76, 14.923], [2.721, 4.116, 22.618], [9.273, 2.361, 22.262], [0.236, 5.862, 20.862], [8.139, 8.51, 14.585], [7.976, 7.616, 22.636], [6.606, 4.116, 21.161], [10.418, 4.112, 22.68], [6.704, 9.889, 16.707], [2.768, 2.363, 20.661], [8.95, 8.285, 17.245], [2.722, 7.617, 22.613], [9.164, 0.312, 18.479], [7.67, 9.483, 18.434], [1.963, 9.82, 13.243], [9.27, 5.861, 22.261], [10.015, 10.366, 15.61], [7.975, 4.114, 22.635], [8.025, 9.373, 20.68], [1.178, 5.858, 14.398], [10.422, 0.612, 22.682], [1.385, 7.746, 19.017], [6.61, 0.616, 21.165], [5.484, 5.329, 14.397], [5.495, 2.365, 20.872], [6.606, 7.616, 21.162], [9.462, 2.417, 17.229], [1.672, 3.576, 12.639], [8.944, 3.678, 13.762], [2.331, 2.289, 18.86], [0.129, 0.576, 13.884], [9.987, 2.506, 14.262], [4.649, 8.096, 15.752], [1.427, 0.486, 18.955], [9.078, 7.171, 13.489], [1.595, 5.558, 16.45], [2.061, 4.006, 14.437], [6.365, 8.794, 15.121], [4.286, 0.002, 14.542], [1.898, 9.412, 16.598], [8.263, 1.985, 15.639], [10.478, 7.52, 14.976], [9.412, 8.677, 15.644]]}, "structure_after_r2SCAN": {"cell_angstrom": [10.5, 10.5, 28.0], "elements": "O O O Si O Si O Si O O O Si Si O Si O Si O O Si O O O Si Si O O O Si Si O Si O Si O Si O Si O Si O O Si O Si O O O O Si O O O O O O O O O O Si O Si O Si O O O O O Si O Hf Hf O Hf O O O O O O Hf O Hf Hf O Hf O Hf O O O O O Hf Hf Hf O O Hf O Hf O O O O Hf Hf O O O Hf O O O Hf O O Hf O O O Hf O O O O O O Hf O Hf O O O Hf O O Hf O O Hf O Li V Li Li O O O Li O O Li O O Li O V", "tags": "1110100110100011111010010000001110010101011001001011010100111100100011102221121221221211112211121112121211212121221211222122212121112122121212211111111111111111", "positions_angstrom": [[2.538, 5.727, 9.957], [4.273, 1.682, 12.289], [4.421, 0.755, 9.905], [3.048, 6.274, 8.548], [5.7, 5.737, 9.768], [3.704, 4.766, 6.082], [3.866, 1.414, 7.593], [5.189, 0.677, 13.244], [0.112, 8.531, 11.896], [5.513, 8.206, 5.468], [6.552, 4.955, 12.056], [8.765, 9.824, 6.4], [5.03, 0.634, 8.41], [2.208, 0.648, 5.644], [1.675, 9.078, 11.794], [6.265, 1.325, 14.222], [5.622, 7.187, 9.094], [8.065, 8.666, 11.613], [8.527, 1.595, 9.915], [8.962, 6.721, 6.592], [4.028, 5.68, 12.071], [8.94, 5.704, 7.871], [10.147, 10.12, 5.556], [2.618, 6.218, 11.507], [7.987, 1.631, 8.387], [7.657, 6.452, 5.621], [0.04, 3.918, 9.028], [5.44, 9.821, 7.518], [5.764, 9.775, 5.911], [8.961, 4.293, 8.668], [5.812, 10.006, 12.246], [6.428, 8.628, 11.684], [0.771, 1.431, 8.976], [3.611, 1.467, 5.992], [2.461, 5.691, 5.479], [5.426, 5.856, 12.836], [8.666, 0.412, 7.59], [9.16, 1.877, 11.361], [1.766, 6.825, 7.726], [0.756, 10.314, 9.165], [6.324, 6.992, 7.665], [7.882, 4.34, 9.891], [4.117, 2.151, 10.731], [6.371, 1.542, 8.46], [6.106, 6.777, 6.06], [9.427, 0.397, 12.033], [8.414, 3.063, 7.738], [5.112, 5.533, 5.656], [1.753, 9.98, 10.408], [1.471, 6.856, 6.117], [6.088, 8.352, 10.112], [9.826, 9.686, 9.701], [4.819, 0.511, 5.316], [1.396, 5.529, 12.261], [8.879, 8.308, 6.996], [5.296, 3.25, 10.412], [3.632, 4.993, 7.703], [3.628, 3.132, 5.67], [2.661, 7.844, 11.497], [0.161, 2.58, 11.269], [9.433, 9.429, 11.262], [5.944, 7.419, 12.653], [1.202, 9.896, 6.062], [1.726, 8.403, 5.583], [6.373, 4.48, 10.52], [1.096, 9.805, 7.667], [4.09, 7.516, 8.746], [7.354, 10.024, 5.584], [8.197, 2.84, 12.187], [2.576, 2.787, 10.376], [0.972, 2.773, 9.847], [10.402, 6.494, 5.85], [3.728, 9.378, 22.023], [8.985, 9.373, 22.036], [4.875, 0.625, 22.457], [2.446, 9.352, 18.303], [1.415, 4.094, 18.713], [-0.051, 2.373, 20.639], [4.197, 2.747, 15.729], [5.201, 5.877, 20.638], [4.871, 4.128, 22.453], [2.304, 7.313, 14.125], [3.724, 5.875, 22.023], [7.731, 2.373, 20.452], [5.141, 0.858, 16.226], [1.066, 0.625, 20.921], [6.498, 2.336, 16.758], [2.782, 9.017, 14.901], [9.508, 5.558, 17.831], [7.712, 5.874, 18.336], [-0.048, 9.375, 20.64], [7.726, 5.877, 20.452], [1.524, 2.126, 16.658], [6.941, 4.089, 18.758], [9.583, 5.177, 13.581], [1.061, 7.624, 20.917], [2.484, 3.756, 16.206], [7.778, 2.187, 18.336], [6.487, 7.588, 18.679], [2.435, 0.63, 22.396], [0.027, 0.857, 17.067], [10.128, 7.62, 22.451], [0.873, 5.886, 18.19], [4.871, 7.626, 22.454], [4.122, 5.05, 16.891], [6.432, 0.68, 18.831], [7.689, 0.626, 22.414], [4.834, 6.922, 17.184], [3.726, 2.375, 22.025], [3.654, 7.767, 18.4], [2.474, 5.872, 20.434], [6.6, 5.827, 16.679], [1.062, 4.123, 20.918], [2.48, 9.386, 20.436], [3.811, 0.084, 17.41], [5.206, 9.378, 20.644], [5.742, 4.122, 15.865], [7.569, 3.747, 14.822], [2.431, 4.126, 22.392], [8.983, 2.371, 22.035], [-0.054, 5.872, 20.635], [7.838, 8.401, 14.473], [7.686, 7.626, 22.409], [6.316, 4.126, 20.934], [10.128, 4.122, 22.453], [6.511, 9.887, 16.505], [2.478, 2.373, 20.435], [8.685, 8.21, 17.124], [2.432, 7.627, 22.386], [8.923, 0.299, 18.287], [7.425, 9.493, 18.255], [1.909, 9.901, 13.156], [8.98, 5.871, 22.034], [9.694, 10.31, 15.415], [7.685, 4.124, 22.408], [7.735, 9.383, 20.453], [1.003, 5.891, 14.306], [10.132, 0.622, 22.456], [1.04, 7.785, 18.803], [6.32, 0.626, 20.938], [5.326, 5.32, 14.315], [5.205, 2.375, 20.645], [6.316, 7.626, 20.935], [9.246, 2.392, 17.019], [1.529, 3.599, 12.625], [8.807, 3.641, 13.702], [2.019, 2.259, 18.654], [0.027, 0.531, 13.8], [9.848, 2.456, 14.178], [4.427, 8.039, 15.647], [1.159, 0.486, 18.75], [8.74, 6.986, 13.487], [1.465, 5.642, 16.322], [1.891, 4.046, 14.381], [6.081, 8.756, 15.007], [4.261, -0.048, 14.418], [1.571, 9.434, 16.403], [7.913, 1.793, 15.363], [10.179, 7.461, 14.863], [9.119, 8.624, 15.512]]}, "run_times": ["melt and quench of 2 cells with the learned potential PET-MAD, 64 runs (160 atoms): 2,052 to 5,844 s each on 4 vCPUs (AMD EPYC, Intel Xeon).", "r²SCAN relaxation, 127 runs (160 atoms): 99 to 671 s each on 16 vCPUs (AMD EPYC, Intel Xeon).", "HSE06 single point, 4 runs (160 atoms): 463 to 882 s each on 16 vCPUs (AMD EPYC, Intel Xeon)."]}